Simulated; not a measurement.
{"formula": "Cs2Rb3Br5", "space_group": "C2/m", "property": "point defect", "of": {"defect": "Sr on Rb's site", "site": ["Rb", "2a", 0, 0, 0]}, "method": {"name": "r²SCAN+rVV10 supercell at one k-point, searched from several starting structures in PBEsol, corrected for its size, and set against HSE06's band edges", "program": "VASP 6.6.1, with our DFT code for the band edges and the permittivity, and pydefect 0.10.1 for the correction"}, "notes": ["Charges from +1 to −1 were calculated, in a supercell of 50 atoms whose images lie 12.7 Å apart. There, at one mean-value k-point, away from Γ, VASP relaxed eleven defect structures with PBEsol, and then, with r²SCAN+rVV10, the best at each charge that the defect held. A relaxation stops, often at its first step in the second functional, once it is predicted to gain under 4 meV more in the first or 8 meV in the second, and that gain is counted. One that runs out of steps may have up to 50 meV left. The size correction (after Kumagai and Oba) uses a static permittivity of 4.7 to 5.9 by axis. Of two sites it is on the one that is lowest at a charge of +1, by 0.16 eV in PBEsol. Its other charges were started only there, and on another site its levels may differ.", "The remaining notes are on the crystal's structure and ground state.", "The gap of a halide in r²SCAN+rVV10 is typically 25 to 35% too narrow, by our tests."], "caution": "Some of these results are doubtful; see the notes after them.", "structure": {"cell": {"a": 17.857, "b": 4.737, "c": 12.73, "beta": 126.7}, "sites": [["Cs", "4i", 0.17, 0, 0.7689], ["Rb", "2a", 0, 0, 0], ["Rb", "4i", 0.3864, 0, 0.6265], ["Br", "2d", 0, 0.5, 0.5], ["Br", "4i", 0.2076, 0, 0.3034], ["Br", "4i", 0.4027, 0, 0.0834]], "relaxed_in": "r²SCAN+rVV10", "starting_structure": "a calculated one from the Alexandria database"}, "values": {"host_band_gap_eV": 5.2, "stable_charges": [1, 0], "transition_levels": [{"charges": "+1/0", "above_valence_band_eV": 4.99, "below_conduction_band_eV": 0.21, "kind": "shallow donor"}], "formation_energy_with_fermi_level_at_valence_band_top_eV": {"+1": -4.61, "0": 0.38}, "formation_energy_with_fermi_level_in_mid_gap_eV": -2.01, "growth_for_these_energies": {"favours_the_defect": "most", "chemical_potentials_from_elements_at_0_K_eV": {"Sr": 0.0, "Rb": -0.27}, "in_equilibrium_with": ["the phases into which the crystal would decompose, in its place", "elemental Sr", "solid RbBr from the Materials Project", "solid RbSr₂Br₅ from the Materials Project"]}}, "ground_state": {"method": "r²SCAN+rVV10", "program": "our DFT code", "energy_above_hull_meV_per_atom": 54, "magnetic_order": "none"}, "notes_on_the_results": {"notes": ["Aligned by the mean electrostatic potential, HSE06's valence-band top lies 0.46 eV below r²SCAN+rVV10's, and its conduction-band bottom 0.27 eV above r²SCAN+rVV10's, whose gap is 4.47 eV with the supercell's settings. Unless it is said below, a deep level stays put while those edges move, so its depth changes by that edge's shift.", "The level (+1/0) is shallow: no deeper state of its electron was found by a search that began in PBEsol, and a hydrogen-like model with a calculated band mass of 0.41 free-electron masses binds it by roughly 0.21 eV.", "At a charge of +1, it has 6 Br at 3.10 to 3.13 Å, where Rb had 6 Br at 3.40 to 3.46 Å.", "These energies put the crystal 54 meV per atom above its competing phases of other formulas, so it is taken as level with them, which narrows the chemical potentials' range or fixes them.", "At a charge of −1 the extra electrons spread widely from each of the search's usual starting structures that settled in PBEsol, whose conduction band lies too low. So four distorted starting structures were relaxed again at a k-point where that band lies 0.56 eV higher. None gave a settled structure with those electrons localised in the gap. A DX centre isn't ruled out.", "Br₂ is taken as no richer than at 1000 K and 1 bar, and all else is at 0 K. With the Fermi level less than 4.61 eV above the valence-band top its energy is below zero, so it would form until it had pushed the Fermi level back. No growth is in equilibrium with so unstable a crystal. Its own atoms' chemical potentials are on average 0.05 eV higher than those that are used, and one element's may be many times that, which would shift the formation energies, but not the levels.", "Only the nearest neighbours are listed, so longer bonds may be left out. HSE06 often makes so wide a gap too narrow, by a few tenths of an eV or, in the widest, by over 2 eV, so levels may lie further from one edge or both than is given, and one just inside the true gap may be missed. The edges' error also passes into the formation energies of charged states, and of those with a shallow or localised carrier."], "on_the_method": {"known_error": "Twenty donors' levels were 0.15 eV from measured ones on average, but the seven deeper than 0.1 eV were 0.4 off and the worst 1.4; formation energies were 0.5 eV off for Schottky and Frenkel pairs, nearly all in halides, and a like calculation of neutral oxygen vacancies was 0.8 eV off."}}, "run_times": {"this_property": ["Our DFT code, r²SCAN single point, 2 runs (10 atoms): 9 s (24 k-points) and 19 s (108 k-points) on 4 vCPUs (Intel Xeon).", "Our DFT code, r²SCAN single point with band energies (10 atoms, 24 k-points, bands at 74 k-points): 11 s on 16 vCPUs (Intel Xeon).", "Our DFT code, r²SCAN single point with band energies, 2 runs (10 atoms): 12 s (24 k-points, bands at 5 k-points) and 12 s (54 k-points, bands at 4 k-points) on 4 vCPUs (Intel Xeon).", "Our DFT code, HSE06 single point (10 atoms, 24 k-points): 62 s on 16 vCPUs (Intel Xeon).", "Our DFT code, r²SCAN DFPT Γ-point phonons, permittivity and Born charges with their ground state (10 atoms, 24 k-points, further k-points of its own for the field's response): 27 s on 16 vCPUs (Intel Xeon).", "pydefect, finite-size charge corrections, 10 runs: 1 to 3 s each on 4 vCPUs (AMD EPYC), summing to 20 s.", "Its runs, timed or not, include those on the perfect crystal, and any on an element, but not those behind its hull of competing phases."]}}